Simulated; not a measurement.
{"formula": "Al2BiSb", "space_group": "I-42d", "property": "point defect", "of": {"defect": "Bi on Sb's site"}, "method": {"name": "DD-RSH-CAM supercell at one k-point, with the atoms held where r²SCAN+rVV10 left them after a search in PBEsol, and corrected for its size", "program": "VASP 6.6.1, with our DFT code for the band gap and the permittivities, and pydefect 0.10.1 for the correction"}, "notes": ["Charges from +2 to −2 were calculated, in a supercell of 48 atoms whose images lie 11.7 Å apart. There, at one mean-value k-point, away from Γ, VASP relaxed twelve defect structures with PBEsol, and then, with r²SCAN+rVV10, the best at each charge that the defect held. A relaxation stops, often at its first step in the second functional, once it is predicted to gain under 4 meV more in the first or 8 meV in the second, and that gain is counted. One that runs out of steps may have up to 50 meV left. The size correction (after Kumagai and Oba) uses a static permittivity of 13.4.", "An electron that might trap itself beside it wasn't sought. Only the nearest neighbours are listed, so longer bonds may be left out.", "The remaining notes are on the crystal's structure and ground state.", "The ground state's two gaps alone don't show whether spin–orbit coupling has inverted the bands.", "Without spin–orbit coupling, the gap in r²SCAN+rVV10 of a compound of Pb, Bi or Po can be far wider than the real one, as it is in PbTe and Bi₂Te₃.", "With spin–orbit coupling a gap in r²SCAN+rVV10 is usually too narrow, unless the bands are inverted, so it needn't be nearer the real one than the gap without."], "structure": {"cell": {"a": 6.247, "c": 12.489}, "sites": [["Al", "8d", 0.2591, 0.25, 0.125], ["Bi", "4a", 0, 0, 0], ["Sb", "4b", 0, 0, 0.5]], "relaxed_in": "r²SCAN+rVV10", "starting_structure": "a calculated one from the Alexandria database"}, "values": {"host_band_gap_eV": 1.35, "stable_charges": [0], "transition_levels": []}, "ground_state": {"method": "r²SCAN+rVV10", "program": "our DFT code", "energy_above_hull_meV_per_atom": 14, "magnetic_order": "none"}, "notes_on_the_results": {"notes": ["VASP then ran DD-RSH-CAM on one of the defect's structures and on the perfect cell, with the atoms held. Those are the states that were stable in r²SCAN or might become so, and the hybrid hasn't tested any other charge. The valence-band top is the perfect cell's highest level, moved by r²SCAN's step from its k-point to the true top, and the gap of 1.3 eV is DD-RSH-CAM's by our DFT code. These values leave out spin–orbit coupling, which narrows the ground state's gap by 0.39 eV. DD-RSH-CAM's share of exact exchange falls from 100% at short range to 8% at long range, which is the inverse of the crystal's electronic permittivity, and is half way between at 0.4 Å.", "The defect is neutral at every Fermi level, with no level found in the gap. No positive state was found to be stable in the gap. No negative state was found to be stable in the gap.", "Counting from the valence-band top, the study from r²SCAN+rVV10's energies, in HSE06's gap of 1.3 eV, has no level in the gap.", "At a charge of 0, it has 4 Al at 2.73 Å, where Sb had 4 Al at 2.67 Å."], "on_the_method": {"known_error": "This sort of defect wasn't checked systematically, but donors' levels deeper than 0.1 eV were 0.4 eV from measured ones on average, and anion vacancies' 0.2 eV."}}, "run_times": {"this_property": ["Our DFT code, r²SCAN DFPT permittivity and Born charges with their ground state (8 atoms, 5×5×5 k-mesh, 9×9×9 k-mesh for the density and further k-points of its own for the field's response): 66 s on 16 vCPUs (AMD EPYC).", "Our DFT code, RPA@r²SCAN dielectric matrix at one q-point with its ground state (8 atoms, 4 k-points, 1,017 empty bands, 150 eV screening cutoff): 17 s on 16 vCPUs (AMD EPYC).", "Our DFT code, DD-RSH-CAM single point (8 atoms, 75 k-points): 3.7 min on 16 vCPUs (Intel Xeon).", "Our DFT code, DD-RSH-CAM's screened stand-in single point with band energies (8 atoms, 75 k-points, bands at 3 k-points): 69 s on 16 vCPUs (AMD EPYC).", "Our DFT code, r²SCAN single point, 2 runs (8 atoms): 5 s (36 k-points) and 8 s (147 k-points) on 4 vCPUs (AMD EPYC).", "Our DFT code, r²SCAN single point with band energies, 2 runs (8 atoms, 36 k-points): 6 s (bands at 14 k-points) and 10 s (bands at 49 k-points) on 4 vCPUs (AMD EPYC).", "Our DFT code, HSE06 single point with band energies (8 atoms, 75 k-points, bands at 3 k-points): 60 s on 16 vCPUs (AMD EPYC).", "Our DFT code, r²SCAN single point with band energies (8 atoms, 75 k-points, bands at 4 k-points): 6 s on 4 vCPUs (AMD EPYC).", "Our DFT code, r²SCAN DFPT Γ-point phonons, permittivity and Born charges with their ground state (8 atoms, 5×5×5 k-mesh, 9×9×9 k-mesh for the density and further k-points of its own for the field's response): 75 s on 16 vCPUs (AMD EPYC).", "pydefect, finite-size charge corrections, 10 runs: 2 to 3 s each on 4 vCPUs (Intel Xeon), summing to 23 s.", "Its runs, timed or not, include those on the perfect crystal, and the semilocal search for the defect's structures."]}}